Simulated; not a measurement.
{"formula": "ZnPdP2O7", "space_group": "Imma", "property": "spin–orbit splittings at the band edges", "method": {"name": "r²SCAN with spin–orbit coupling", "program": "dft", "known_error": "In our tests on 11 semiconductors with no atom heavier than tellurium, r²SCAN's split-off energies were typically 5% under the measured ones (in Carrier and Wei, arXiv:cond-mat/0403409), while its gaps are usually too narrow, and its spin splittings have had only one test against measurement (Sakano et al., arXiv:1205.3005)."}, "notes": ["The bands, and so the gap, were made self-consistent with spin–orbit coupling, with no atom moved.", "The crystal has an inversion, which with time reversal keeps every level twofold, so no band's spins are split.", "Coordinates of k are in the reciprocal axes of the conventional cell.", "The remaining notes are on the crystal's structure and ground state.", "The gap of an oxide of Zn, Cd, In or tetravalent Sn in r²SCAN is often half the real one."], "values": {"r²SCAN_gap_without_the_coupling_eV": 0.46, "r²SCAN_gap_with_the_coupling_eV": 0.47, "valence_top_at": "Γ", "conduction_bottom_at": "near k = (0, 0, 0.53)", "valence_spin_splitting_meV": 0, "valence_spin_splitting_coefficient_α_eV_Å": 0, "conduction_spin_splitting_meV": 0, "conduction_spin_splitting_coefficient_α_eV_Å": 0}, "structure": {"cell": {"a": 5.778, "b": 12.225, "c": 6.86}, "sites": [["Zn", "4a", 0, 0, 0], ["Pd", "4c", 0.25, 0.25, 0.25], ["P", "8h", 0, 0.1334, 0.5807], ["O", "4e", 0, 0.25, 0.688], ["O", "8h", 0, 0.0463, 0.7313], ["O", "16j", 0.2237, 0.1308, 0.4567]], "relaxed_in": "r²SCAN", "starting_structure": "a calculated one from the Materials Project"}, "ground_state": {"method": "r²SCAN", "program": "dft", "energy_above_hull_meV_per_atom": 30, "magnetic_order": "none"}, "notes_on_the_results": {"notes": ["Without the coupling, neither edge is a threefold level that lies clear of the other bands, so no split-off energy is given.", "The remaining notes are on the crystal's structure and ground state.", "The crystal's relaxation began in space group Pnma with 44 atoms in the primitive cell, and ended within 0.03 Å of the higher symmetry of space group Imma."]}, "run_times": {"this_property": ["r²SCAN+SOC single point with band energies (22 atoms, 72 k-points, with a search for the band edges over many further k-points): 16 s on 16 vCPUs (AMD EPYC)."]}}